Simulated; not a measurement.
{"formula": "RbSb2", "space_group": "C2/m", "property": "relaxed structure and formation energy", "method": {"name": "r²SCAN+rVV10", "program": "dft", "known_error": "On compounds with a large volume per atom in our tests, it missed measured formation enthalpies by 0.06 eV per atom and volumes by 1.7% on average. Its competing phases and elements may have used one too. Put on one zero, their energies agreed within 0.13 meV per atom in nine of ten, but about one magnetic run in fifty ended in another state."}, "notes": ["A learned potential took the relaxation's first steps, and DFT finished it. No distortion of lower symmetry was looked for, except any that an order of spins or orbitals brings, so the crystal may be unstable against one.", "The values with spin–orbit coupling rest on a further run, with no atom moved. All the others leave it out.", "The hull is built from a list of measured and predicted phases of these elements, in the same method. Most of those were relaxed by a learned potential and then loosely by DFT, which in a few left the potential's cell as it was.", "A label such as Sb1 counts that element's sites, in the structure's order.", "The formation energy is relative to bcc Rb and rhombohedral Sb.", "Without spin–orbit coupling, a narrow gap in r²SCAN+rVV10 of a compound of Sb, Te, Hg or Tl can be too wide as well as too narrow."], "caution": "Some of these results are doubtful; see the notes after them.", "values": {"formation_energy_eV_per_atom": -0.4, "energy_above_hull_meV_per_atom": 0, "cohesive_energy_eV_per_atom": 2.54, "band_gap_eV": 0.62, "gap_is_direct": false, "least_direct_gap_eV": 0.95, "density_g_per_cm3": 4.55, "volume_Å3_per_atom": 40.03, "magnetic_order": "none", "formation_energy_with_spin_orbit_eV_per_atom": -0.402, "band_gap_with_spin_orbit_eV": 0.57, "least_direct_gap_with_spin_orbit_eV": 0.91, "dimensions_of_bonding": 3, "is_polar": false, "nearest_neighbours_Å": {"Sb–Sb": 2.83, "Rb–Sb": 3.78}, "neighbours": {"Rb": "8 Sb at 3.78 to 3.91 Å and 2 Rb at 4.17 Å [1 more Sb at 4.36 Å]", "Sb1": "3 Sb (2 at 2.83 and 1 at 2.85 Å) and 3 Rb (1 at 3.87 and 2 at 3.91 Å) [1 more Rb at 4.36 Å]", "Sb2": "2 Sb at 2.83 Å (95° apart) and 5 Rb (1 at 3.78, 2 at 3.80 and 2 at 3.83 Å)"}, "lowest_mixture_of_other_formulas": [{"formula": "RbSb", "space_group": "P2_1/c", "share_of_atoms": 0.667, "formation_energy_eV_per_atom": -0.569, "structure_is_from": "the Materials Project"}, {"formula": "Sb", "share_of_atoms": 0.333}], "energy_above_that_mixture_meV_per_atom": -21}, "structure": {"cell": {"a": 13.911, "b": 4.166, "c": 8.592, "beta": 105.25}, "sites": [["Rb", "4i", 0.1637, 0, 0.1993], ["Sb", "4i", 0.0968, 0, 0.6093], ["Sb", "4i", 0.4331, 0, 0.1847]], "relaxed_in": "r²SCAN+rVV10", "before_relaxation": {"source": "a calculated one from the Materials Project", "space_group": "C2/m", "cell": {"a": 14.14, "b": 4.202, "c": 8.723, "beta": 105.47}, "sites": [["Rb", "4i", 0.1665, 0, 0.1995], ["Sb", "4i", 0.0946, 0, 0.6114], ["Sb", "4i", 0.4368, 0, 0.1869]]}}, "notes_on_the_results": {"notes": ["With a gap as narrow as this crystal's, r²SCAN+rVV10 can put the wrong valley lowest, as it does in Ge.", "Learned potentials relaxed some other structures of this formula and put them higher, and DFT didn't calculate them. The nearest is in space group Fd-3m, and is estimated to lie about 60 meV per atom higher.", "The relaxed crystal is itself among the listed phases, one from the Materials Project, and the Materials Project or the COD lists a sample in its space group.", "No moments survive from a start with parallel spins.", "The band gap is indirect, from the zone-boundary point k = (1, 0, 0) to the zone-boundary point k = (0, 0, 0.5). The least direct gap lies at the zone-boundary point k = (1, 0, 0). Here k is in the reciprocal axes of the conventional cell."]}, "run_times": {"relaxation_and_ground_state": ["r²SCAN+rVV10 single point, 2 runs (6 atoms): 7 s (60 k-points) and 9 s (36 k-points, spin-polarised) on 4 vCPUs (AMD EPYC).", "r²SCAN+rVV10 relaxation, 2 runs (6 atoms): 5 s (200 k-points, 2 steps) and 9 s (96 k-points, 8 steps) on 16 vCPUs (AMD EPYC).", "r²SCAN+rVV10 single point with band energies (6 atoms, 120 k-points, bands at 168 k-points): 6 s on 16 vCPUs (AMD EPYC).", "r²SCAN+rVV10 single point with band energies (6 atoms, 120 k-points, bands at 35 k-points): 12 s on 4 vCPUs (AMD EPYC).", "r²SCAN+rVV10+SOC single point with band energies (6 atoms, 60 k-points, bands at 12 k-points): 8 s on 16 vCPUs (AMD EPYC).", "Together these used 9.3 vCPU-minutes."]}}